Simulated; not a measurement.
{"formula": "BaSi2", "space_group": "Pnma", "property": "point defect", "of": {"defect": "Ba vacancy", "site": ["Ba", "4c", 0.0142, 0.25, 0.1922]}, "method": {"name": "r²SCAN supercell at one k-point, searched from several starting structures in PBEsol, corrected for its size, and set against HSE06's band edges", "program": "VASP 6.6.1, with our DFT code for the band edges and the permittivity, and pydefect 0.10.1 for the correction", "known_error": "This sort of defect wasn't checked systematically, but donors' levels deeper than 0.1 eV were 0.4 eV from measured ones on average, and anion vacancies' 0.6 eV; formation energies were 0.5 eV off for Schottky and Frenkel pairs, nearly all in halides, and a like calculation of neutral oxygen vacancies was 0.8 eV off."}, "caution": "Some of these results are doubtful; see the notes after them.", "values": {"stable_charges": null, "transition_levels": null, "formation_energy_with_fermi_level_at_valence_band_top_eV": null, "formation_energy_with_fermi_level_in_mid_gap_eV": null}, "structure": {"cell": {"a": 9.019, "b": 6.762, "c": 11.604}, "sites": [["Ba", "4c", 0.0142, 0.25, 0.1922], ["Ba", "4c", 0.3418, 0.25, 0.9047], ["Si", "4c", 0.1981, 0.25, 0.4668], ["Si", "4c", 0.4141, 0.25, 0.5897], ["Si", "8d", 0.1948, 0.0733, 0.6446]], "relaxed_in": "r²SCAN", "starting_structure": "a measured one from the Crystallography Open Database"}, "ground_state": {"method": "r²SCAN", "program": "our DFT code", "energy_above_hull_meV_per_atom": 0, "magnetic_order": "none"}, "notes_on_the_results": {"notes": ["Charges from +2 to −2 were calculated, in a supercell of 48 atoms whose images lie 11.3 Å apart. There, at one mean-value k-point, away from Γ, VASP relaxed 14 defect structures with PBEsol, and then, with r²SCAN, the best at each charge that the defect held. A relaxation stops, often at its first step in the second functional, once it is predicted to gain under 4 meV more in the first or 8 meV in the second, and that gain is counted. One that runs out of steps may have up to 50 meV left. The size correction (after Kumagai and Oba) uses a static permittivity of 16.7 to 17.9 by axis. Of two sites it is on the one that is lowest at a charge of 0, by 0.15 eV in PBEsol. Its other charges were started only there, and on another site its levels may differ.", "The band edges are HSE06's, by our DFT code, 1.3 eV apart. Aligned by the mean electrostatic potential, HSE06's valence-band top lies 0.19 eV below r²SCAN's, and its conduction-band bottom 0.08 eV above r²SCAN's, whose gap is 1.01 eV with the supercell's settings. Unless it is said below, a deep level stays put while those edges move, so its depth changes by that edge's shift.", "The defect's levels aren't settled, since at a charge of +2 the whole cell rearranged. Started from the same rearrangement, the perfect supercell gains nothing that matters in PBEsol, so the rearrangement is the defect's own, and reaches too far for this cell.", "The study goes on without counting those runs of the defect, so none of the numbers below is settled. As the Fermi level rises through the gap, the defect's charge goes from 0 to −1, then −2. (0/−1) isn't settled: at a charge of −1, its hole might trap itself in so polar a crystal, and no distortion that would trap it was calculated. The charge of 0 may not be stable at all, since the state at a charge of −1 may lie lower. (−1/−2) isn't settled: at a charge of −1, its hole might trap itself in so polar a crystal, and no distortion that would trap it was calculated. At a charge of 0 the hole has a wide orbital made of the band's own states, so that hole's energy is counted from the valence-band top, and moves with it from r²SCAN to HSE06.", "At a charge of 0, its 9 nearest Si (at first 3.39 to 3.64 Å away) move by up to 0.2 Å outwards. At a charge of −2, its 9 nearest Si (at first 3.39 to 3.64 Å away) move by under 0.05 Å on average.", "Formation energy, not settled: 2.75 eV with the Fermi level in mid-gap (3.90 eV at the valence-band top and 1.47 eV at the conduction-band bottom), under the conditions of growth that favour the defect most, with a chemical potential, counted from the element at 0 K, of −1.37 eV for Ba, in equilibrium with elemental Si. Under the conditions that favour it least, it costs 0.51 eV more.", "At a charge of +2 at least one starting structure didn't settle, or rearranged the whole cell, and is left out.", "These further numbers aren't settled. A state at a charge of −1 isn't counted, since a carrier might trap itself more deeply. Another state at a charge of +2 isn't counted, since the whole cell rearranged. If they are counted, then by r²SCAN's own states, at +2, +1, 0, −1 and −2, the metastable (−1/−2) lies 0.19 eV above the valence-band top, and (+2/−2) lies 0.30 eV above the valence-band top. A carrier in a wide orbital is counted from its band edge there, and moves with it from r²SCAN to HSE06. The energy of so spread a hole depends on the cell. At its one k-point, the perfect crystal's highest filled level lies 0.27 eV below the valence-band top.", "The remaining notes are on the crystal's structure and ground state.", "The crystal's relaxation moved far from the starting structure.", "At its size, the gap in r²SCAN is typically 20 to 40% too narrow, by our tests, and can be under half the real one."]}, "run_times": {"this_property": ["Our DFT code, r²SCAN single point (24 atoms, 18 k-points): 18 s on 4 vCPUs (AMD EPYC).", "Our DFT code, HSE06 single point with band energies (24 atoms, 18 k-points, bands at 2 k-points): 2.4 min on 32 vCPUs (AMD EPYC).", "Our DFT code, r²SCAN single point with band energies (24 atoms, 32 k-points, bands at 4 k-points): 31 s on 4 vCPUs (AMD EPYC).", "Our DFT code, r²SCAN DFPT Γ-point phonons, permittivity and Born charges with their ground state (24 atoms, 36 k-points, further k-points of its own for the field's response): 2.4 min on 16 vCPUs (AMD EPYC).", "pydefect, finite-size charge corrections, 16 runs: 2 to 3 s each on 4 vCPUs, summing to 38 s.", "Its runs, timed or not, include those on the perfect crystal, and any on an element, but not those behind its hull of competing phases."]}}